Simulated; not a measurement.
{"formula": "CaPaCl6", "space_group": "R-3", "property": "magnetic ground state among collinear orders", "method": {"name": "r²SCAN+rVV10", "program": "dft", "known_error": "On compounds of Ce, Yb and the actinides in our tests, it told rightly whether a magnet has a net moment or is an antiferromagnet in 29 of 41, and gave moments to 30 of 43 that have no magnetic order. Its competing phases and elements may have used any of our builds. Put on one zero, their energies agreed within 0.13 meV per atom in nine of ten, but about one magnetic run in fifty ended in another state."}, "notes": ["The moments are spins alone, and a site's is that within a sphere whose radius is about 0.4 of its atom's shortest bond.", "The values with spin–orbit coupling rest on a further run, with no atom moved and the spins started along c. All the others leave it out.", "Few compounds of Pa have been made, so a missing competing phase is likelier than usual.", "A partly filled 5f shell has several states in r²SCAN, and a calculation can end in one that is up to 0.1 eV per atom above the lowest, with another gap and another ranking of the magnetic orders.", "The moments on protactinium are the spins alone, without the orbital moment, which opposes the spin and is usually as large or larger. The real moments on protactinium, and their order, may be quite different, or they may vanish.", "r²SCAN puts the filled 5f levels of protactinium too high and the empty ones too low, so the real gap may be much wider than r²SCAN's, as it was by 1.5 to 2 eV in our tests of three dioxides.", "With spin–orbit coupling a gap in r²SCAN+rVV10 is usually too narrow, so it needn't be nearer the real one than the gap without."], "caution": "Some of these results are doubtful; see the notes after them.", "values": {"magnetic_order": "ferromagnetic", "kind_of_order_is_decided_in_this_method": false, "net_moment_μB_per_formula_unit": 1.0, "magnetisation_T": 0.051, "site_moments_μB": {"Pa": 0.93}, "with_spin_orbit": {"sizes_of_spin_moments_μB": {"Pa": 0.86}, "net_spin_moment_μB_per_formula_unit": 0.93}, "without_it_on_the_same_k_points": {"sizes_of_spin_moments_μB": {"Pa": 0.93}, "net_spin_moment_μB_per_formula_unit": 1.0}, "list_of_orders": [{"order": "parallel spins", "energy_meV_per_magnetic_atom": 0}, {"order": "spins opposed in none of the Pa–Pa pairs at 6.55 Å and all at 7.26 Å", "energy_meV_per_magnetic_atom": 0.0}, {"order": "spins opposed in 2/3 of the Pa–Pa pairs at 6.55 Å and 1/3 at 7.26 Å", "energy_meV_per_magnetic_atom": 0.1}, {"order": "spins opposed in 2/3 of the Pa–Pa pairs at 6.55 Å and 2/3 at 7.26 Å", "energy_meV_per_magnetic_atom": 0.1}]}, "structure": {"cell": {"a": 6.545, "c": 18.582}, "sites": [["Ca", "3a", 0, 0, 0], ["Pa", "3b", 0, 0, 0.5], ["Cl", "18f", 0.0077, 0.3309, 0.2491]], "relaxed_in": "r²SCAN+rVV10", "starting_structure": "a calculated one from the Alexandria database"}, "ground_state": {"method": "r²SCAN+rVV10", "program": "dft", "energy_above_hull_meV_per_atom": 23}, "notes_on_the_results": {"notes": ["By their coarse meshes of k-points, the list's energies can be several meV off.", "The lowest orders that were compared lie within 1 meV per magnetic atom of each other, so in this method the crystal would order only below about 10 K, if at all, unless other pairs of spins couple more strongly.", "The magnetic order is undecided, since the lowest states are too close to rank with confidence. One of them has opposed spins and no net moment, and the values are for another.", "This is the lowest state found from five collinear starts. The list's distances and energies, per Pa, are from rougher runs with fewer k-points, on the structure relaxed from parallel spins. With the full k-points, and relaxed only where that promised a gain, the best other state lies within 0.1 meV per Pa of it. The gap depends on the order: in r²SCAN+rVV10 and on the same k-points, another state, with opposed spins and no net moment, has a gap that is 0.05 eV wider. The list leaves out the state without moments, which lies at +612."]}}